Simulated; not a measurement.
{"material": "amorphous SiO₂/largely crystalline HfO₂ with an oxide layer of 50% Hg and 50% Sn", "family": "dipole layers between amorphous silica and largely crystalline hafnia", "design": {"dopant": "Hg", "codopant": "Sn", "share": 50}, "added_cations_1e14_per_cm2": {"Hg": 3.63, "Sn": 3.63}, "method": "Learned potentials made this structure. NEP89 quenched the two films, and PET-MAD relaxed them, and then, with every mass set to 25 u, melted the middle of the stack at 5000 K, held it at 3200 K for 4.5 ps, cooled it to 1400 K in 9 ps and then to 100 K, and relaxed it. r²SCAN at 500 eV (PAW, Γ point, dipole correction) then relaxed it for up to 12 steps, towards 0.12 eV/Å. Atoms tagged 0 stayed where the potentials put them, and those tagged 2 moved as one body. The undoped stacks' and crystalline oxides' values were calculated beforehand in the DFT code, with the same PAW files. A threshold shift is the vacuum step of a blank, which is the same stack with a layer of HfO₂, less this stack's.", "check_against_measurements": "This method missed its check: for six elements, differences between mean shifts were 0.32 V off, where 0.25 was allowed and predicting no change gives 0.44. That supports a large change's direction, and not its size. The other quantities are unchecked. No measured shift was compared for Hg. No measured shift was compared for Sn.", "limits": "There is no silicon channel, gate metal or fixed charge, and the layer was put at the interface by hand. The potentials have no explicit long-range electrostatics. PET-MAD's energies favour large dipoles more than r²SCAN's do, so it probably exaggerates differences between layers. The slab's free faces can set its gap. The melt's height is fixed by an assumed volume for each oxide, which the added thickness mostly repeats.", "note": "This is one small glass. Its step scatters from glass to glass by 0.6 to 1.2 V, depending on the layer, so only the mean of many is a prediction. A state's shares are as the DFT code divides it among the atoms, and another division would give other shares.", "zero_of_the_shifts": "The blank only adds HfO₂ to HfO₂, which should shift nothing, yet its vacuum step lies 0.26 ± 0.05 V from that of the stack with no layer, for an unknown cause. So the zero of these shifts is unsure by about that much, and those from the blank were mostly more negative than the measured ones.", "threshold_shift_of_all_cells_V": {"mean": -0.387, "standard_error": 0.074, "cells": 104, "mean_from_the_stack_with_no_layer": -0.126}, "r2SCAN": {"vacuum_step_hafnia_less_silica_eV": -1.54, "slab_gap_eV": 2.1, "highest_filled_state_shares": {"O": 0.22, "Si": 0.01, "Hf": 0.0, "Sn": 0.0, "Hg": 0.76}, "lowest_empty_state_shares": {"O": 0.53, "Si": 0.02, "Hf": 0.04, "Sn": 0.1, "Hg": 0.31}, "threshold_shift_V": -0.085, "largest_force_left_eV_per_angstrom": 0.054, "dopants": {"Hg": {"effective_coordination_number": 4.92, "oxygen_bond_angstrom": 2.396, "share_of_its_oxygens_on_Si": 0.82, "share_of_its_oxygens_on_Hf": 0.18}, "Sn": {"effective_coordination_number": 5.34, "oxygen_bond_angstrom": 2.048, "share_of_its_oxygens_on_Si": 0.21, "share_of_its_oxygens_on_Hf": 0.74}}, "Si_O_Si_bridges": 40, "oxygens_on_one_Si": 16, "O_O_bonds": 1}, "structure_from_the_learned_potentials": {"cell_angstrom": [10.5, 10.5, 29.0], "elements": "O Si O O O O O O O O O O O Si Si Si O O Si Si O O O O Si Si O Si Si O Si O Si O O O O Si O Si Si O O O Si O O O O O Si O O O O O O O Si O Si O Si O O Si Si Si Si O O O O Hf O O O Hf O O O Hf O O Hf O O Hf Hf O O Hf O O O O Hf O O O O Hf Hf O Hf O Hf Hf O Hf O O O Hf O O Hf O O Hf O O O Hf Hf O Hf O O O O Hf Hf O O Hf O O O O O Hf O O Sn O O O Hg O O Hg O O O O O Hg O Sn Sn Sn O Hg", "tags": "10011000111011110011001000001110011011000111110101101001111000011100110012112122211122112221111112212122222121121222112122112111221221122111222111111111111111111111", "positions_angstrom": [[6.74, 9.019, 12.174], [8.002, 7.991, 5.964], [7.133, 3.147, 7.335], [7.884, 6.591, 9.402], [2.142, 1.902, 18.306], [8.863, 3.274, 5.427], [6.727, 7.056, 5.577], [1.797, 2.548, 8.414], [9.676, 7.556, 12.502], [6.505, 6.093, 13.057], [1.871, 4.504, 11.817], [3.029, 1.208, 6.5], [8.441, 0.031, 10.653], [6.939, 10.246, 11.145], [1.085, 8.104, 16.609], [9.916, 3.439, 15.665], [7.755, 9.486, 5.302], [6.931, 1.698, 5.078], [5.848, 5.075, 11.981], [2.926, 8.396, 11.852], [6.109, 5.636, 7.71], [7.339, 0.576, 7.438], [0.216, 3.898, 9.867], [2.779, 5.827, 8.316], [5.842, 5.8, 6.123], [6.678, 1.872, 8.205], [9.803, 2.257, 7.883], [6.895, 0.259, 5.88], [4.786, 9.087, 9.384], [4.394, 4.576, 12.499], [2.979, 5.323, 12.69], [10.271, 7.116, 8.095], [10.006, 3.238, 6.564], [1.348, 8.704, 11.574], [2.727, 4.914, 9.423], [5.298, 10.439, 5.882], [5.764, 5.542, 10.439], [7.279, 2.424, 11.312], [10.113, 4.796, 7.01], [2.876, 5.554, 6.716], [8.895, 7.682, 8.753], [6.991, 2.288, 9.725], [8.863, 2.385, 11.6], [6.554, 1.107, 12.003], [0.058, 7.789, 11.164], [10.024, 0.317, 12.76], [8.03, 8.326, 7.549], [0.623, 6.39, 10.544], [1.516, 6.285, 6.131], [9.762, 1.84, 15.593], [9.606, 0.946, 11.355], [4.183, 9.732, 8.047], [6.734, 3.725, 12.018], [0.881, 2.665, 5.915], [4.234, 6.1, 5.992], [9.6, 8.44, 10.013], [5.97, 10.083, 9.883], [3.684, 8.889, 10.518], [1.325, 4.97, 10.356], [3.01, 3.944, 6.522], [10.464, 6.344, 6.671], [6.355, 4.455, 5.308], [4.367, 0.51, 7.085], [3.635, 9.929, 16.913], [0.236, 1.248, 10.216], [6.3, 6.34, 9.148], [2.219, 2.569, 6.834], [7.271, 3.165, 5.722], [0.355, 2.451, 9.136], [5.462, 7.693, 9.024], [9.401, 7.14, 5.665], [5.075, 1.674, 7.988], [7.455, 7.51, 20.326], [9.177, 10.115, 23.494], [0.166, 5.329, 18.795], [6.312, 9.984, 17.954], [5.677, 8.652, 22.101], [7.021, 8.575, 16.724], [2.177, 0.874, 21.914], [2.178, 3.4, 22.102], [7.428, 0.909, 23.87], [2.295, 5.312, 16.175], [7.855, 9.804, 15.18], [0.018, 9.172, 16.092], [7.426, 7.533, 22.39], [3.925, 6.159, 23.862], [3.512, 3.878, 16.745], [3.917, 3.218, 18.583], [2.177, 10.117, 23.495], [3.928, 8.967, 23.922], [9.175, 0.869, 21.911], [5.832, 0.512, 19.559], [7.354, 2.209, 20.145], [1.642, 8.368, 18.166], [7.667, 5.371, 18.726], [2.579, 5.315, 14.244], [9.101, 6.104, 17.404], [3.927, 0.909, 23.865], [2.177, 8.65, 22.103], [5.467, 8.446, 15.342], [5.678, 6.126, 21.909], [1.912, 6.302, 19.61], [3.927, 2.284, 22.395], [9.177, 3.395, 22.106], [5.677, 4.868, 23.491], [7.424, 3.719, 23.921], [3.926, 7.535, 22.392], [2.202, 0.59, 19.798], [7.426, 8.967, 23.917], [10.288, 0.139, 14.736], [3.89, 9.927, 19.56], [0.428, 3.716, 23.921], [7.794, 6.762, 16.066], [5.678, 10.118, 23.494], [9.179, 8.646, 22.103], [0.424, 6.157, 23.87], [9.204, 8.595, 19.835], [3.88, 7.161, 20.091], [9.18, 6.119, 21.91], [5.924, 6.332, 19.675], [2.171, 6.123, 21.912], [3.928, 3.718, 23.92], [8.771, 8.063, 18.004], [0.679, 3.393, 18.604], [0.426, 7.53, 22.396], [5.431, 4.432, 19.191], [7.241, 3.466, 18.268], [5.612, 7.456, 18.018], [0.428, 8.966, 23.922], [7.426, 6.16, 23.862], [3.866, 1.899, 20.251], [2.177, 4.867, 23.494], [7.426, 2.282, 22.396], [0.474, 2.211, 20.301], [6.338, 3.666, 16.38], [0.427, 2.281, 22.395], [5.677, 3.401, 22.1], [5.617, 2.028, 18.234], [2.37, 4.307, 19.455], [0.108, 10.227, 19.655], [5.68, 0.875, 21.913], [9.177, 4.866, 23.494], [0.425, 0.907, 23.866], [0.386, 7.508, 20.325], [9.178, 1.186, 19.867], [9.873, 4.022, 14.182], [9.214, 2.548, 18.397], [0.829, 3.81, 16.492], [9.721, 5.809, 13.385], [2.359, 7.873, 15.599], [8.818, 4.212, 16.623], [6.546, 5.139, 14.882], [3.642, 9.119, 13.106], [4.872, 0.497, 14.415], [3.103, 6.8, 12.06], [3.0, 6.341, 17.798], [7.858, 10.165, 19.924], [3.223, 1.597, 11.634], [1.706, 0.267, 14.65], [6.282, 9.593, 13.964], [3.781, 8.37, 18.136], [3.291, 9.629, 15.003], [0.439, 6.573, 16.495], [5.49, 2.052, 15.506]]}, "structure_after_r2SCAN": {"cell_angstrom": [10.5, 10.5, 29.0], "elements": "O Si O O O O O O O O O O O Si Si Si O O Si Si O O O O Si Si O Si Si O Si O Si O O O O Si O Si Si O O O Si O O O O O Si O O O O O O O Si O Si O Si O O Si Si Si Si O O O O Hf O O O Hf O O O Hf O O Hf O O Hf Hf O O Hf O O O O Hf O O O O Hf Hf O Hf O Hf Hf O Hf O O O Hf O O Hf O O Hf O O O Hf Hf O Hf O O O O Hf Hf O O Hf O O O O O Hf O O Sn O O O Hg O O Hg O O O O O Hg O Sn Sn Sn O Hg", "tags": "10011000111011110011001000001110011011000111110101101001111000011100110012112122211122112221111112212122222121121222112122112111221221122111222111111111111111111111", "positions_angstrom": [[6.594, 9.053, 12.203], [8.002, 7.991, 5.964], [7.133, 3.147, 7.335], [7.889, 6.589, 9.414], [1.701, 2.053, 18.258], [8.863, 3.274, 5.427], [6.727, 7.056, 5.577], [1.797, 2.548, 8.414], [9.632, 7.684, 12.475], [6.396, 6.138, 13.031], [1.797, 4.522, 11.81], [3.029, 1.208, 6.5], [8.392, 0.021, 10.711], [6.882, 10.271, 11.184], [0.705, 8.185, 16.556], [9.616, 3.584, 15.588], [7.755, 9.486, 5.302], [6.931, 1.698, 5.078], [5.775, 5.097, 11.953], [2.895, 8.41, 11.811], [6.109, 5.636, 7.71], [7.339, 0.576, 7.438], [0.174, 3.905, 9.846], [2.779, 5.827, 8.316], [5.842, 5.8, 6.123], [6.678, 1.872, 8.205], [9.803, 2.257, 7.883], [6.895, 0.259, 5.88], [4.805, 9.098, 9.376], [4.321, 4.604, 12.487], [2.901, 5.347, 12.672], [10.271, 7.116, 8.095], [10.006, 3.238, 6.564], [1.333, 8.738, 11.517], [2.667, 4.93, 9.433], [5.298, 10.439, 5.882], [5.715, 5.565, 10.414], [7.228, 2.451, 11.315], [10.113, 4.796, 7.01], [2.876, 5.554, 6.716], [8.895, 7.682, 8.753], [6.987, 2.293, 9.723], [8.81, 2.398, 11.614], [6.498, 1.145, 12.017], [0.025, 7.842, 11.137], [9.996, 0.341, 12.747], [8.03, 8.326, 7.549], [0.542, 6.406, 10.558], [1.516, 6.285, 6.131], [9.53, 1.978, 15.544], [9.557, 0.97, 11.351], [4.183, 9.732, 8.047], [6.681, 3.764, 11.996], [0.881, 2.665, 5.915], [4.234, 6.1, 5.992], [9.592, 8.493, 9.974], [5.961, 10.113, 9.885], [3.706, 8.87, 10.508], [1.255, 4.99, 10.353], [3.01, 3.944, 6.522], [10.464, 6.344, 6.671], [6.355, 4.455, 5.308], [4.367, 0.51, 7.085], [3.129, 9.978, 16.97], [0.183, 1.257, 10.208], [6.301, 6.352, 9.138], [2.219, 2.569, 6.834], [7.271, 3.165, 5.722], [0.348, 2.454, 9.129], [5.503, 7.724, 8.999], [9.401, 7.14, 5.665], [5.075, 1.674, 7.988], [7.015, 7.667, 20.268], [8.722, 10.276, 23.445], [-0.28, 5.477, 18.74], [5.752, 10.007, 18.013], [5.222, 8.813, 22.052], [6.567, 8.682, 16.733], [1.722, 1.036, 21.865], [1.723, 3.561, 22.053], [6.972, 1.07, 23.821], [1.978, 5.46, 16.103], [7.28, 9.869, 15.227], [-0.288, 9.318, 16.013], [6.971, 7.694, 22.341], [3.47, 6.321, 23.813], [3.175, 4.023, 16.695], [3.478, 3.353, 18.53], [1.722, 10.278, 23.446], [3.473, 9.128, 23.873], [8.72, 1.03, 21.862], [5.355, 0.652, 19.552], [6.908, 2.369, 20.112], [1.189, 8.402, 18.139], [7.244, 5.495, 18.67], [2.452, 5.388, 14.208], [8.675, 6.241, 17.335], [3.472, 1.07, 23.816], [1.722, 8.811, 22.054], [4.948, 8.508, 15.33], [5.223, 6.287, 21.86], [1.437, 6.449, 19.535], [3.472, 2.446, 22.346], [8.722, 3.556, 22.057], [5.222, 5.03, 23.442], [6.969, 3.88, 23.871], [3.47, 7.697, 22.343], [1.749, 0.747, 19.761], [6.971, 9.128, 23.868], [10.223, 0.321, 14.714], [3.417, 10.068, 19.595], [-0.027, 3.877, 23.871], [7.317, 6.88, 16.054], [5.223, 10.279, 23.445], [8.724, 8.807, 22.053], [-0.031, 6.318, 23.821], [8.757, 8.75, 19.782], [3.444, 7.312, 20.064], [8.725, 6.28, 21.86], [5.52, 6.432, 19.636], [1.716, 6.285, 21.863], [3.472, 3.88, 23.871], [8.358, 8.213, 17.943], [0.24, 3.543, 18.529], [-0.029, 7.691, 22.347], [5.008, 4.535, 19.174], [6.79, 3.584, 18.263], [5.166, 7.495, 17.982], [-0.028, 9.127, 23.873], [6.971, 6.321, 23.813], [3.419, 2.049, 20.208], [1.722, 5.029, 23.444], [6.971, 2.443, 22.347], [0.023, 2.386, 20.248], [5.998, 3.746, 16.35], [-0.028, 2.442, 22.345], [5.222, 3.562, 22.051], [5.178, 2.134, 18.186], [1.921, 4.452, 19.38], [-0.324, 10.391, 19.615], [5.224, 1.036, 21.864], [8.722, 5.028, 23.445], [-0.03, 1.068, 23.817], [-0.084, 7.662, 20.28], [8.741, 1.342, 19.818], [9.568, 4.119, 14.085], [8.765, 2.694, 18.344], [0.508, 3.975, 16.431], [9.538, 5.924, 13.32], [1.975, 7.915, 15.538], [8.507, 4.365, 16.515], [6.275, 5.178, 14.848], [3.559, 9.136, 13.105], [4.547, 0.565, 14.421], [3.053, 6.818, 12.03], [2.599, 6.456, 17.767], [7.424, 10.34, 19.854], [3.242, 1.616, 11.468], [1.609, 0.401, 14.666], [5.831, 9.586, 13.896], [3.376, 8.475, 18.209], [3.065, 9.61, 15.044], [0.015, 6.686, 16.408], [5.168, 2.126, 15.478]]}, "run_times": ["melt and quench of 2 cells with the learned potential PET-MAD, 64 runs (164 atoms): 2,399 to 5,592 s each on 4 vCPUs (AMD EPYC, Intel Xeon).", "r²SCAN relaxation, 123 runs (164 atoms): 128 to 1,615 s each on 16 vCPUs (AMD EPYC, Intel Xeon).", "HSE06 single point, 4 runs (164 atoms): 412 to 1,012 s each on 16 vCPUs (AMD EPYC, Intel Xeon)."]}